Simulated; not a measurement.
{"formula": "Sc5Ge4", "space_group": "Pnma", "property": "dilute substitutional solute", "of": {"solute": "P"}, "method": {"name": "r²SCAN supercell, relaxed in a fixed cell and corrected for its strain", "program": "dft", "known_error": "In pure non-magnetic metals, plain r²SCAN missed 22 measured heats of solution by 0.13 eV on average and up to 0.5, 32 changes of volume by 0.6 Å³ and up to 3.8, with transition metals' the worst, and 18 bindings with a vacancy by 0.07 eV and up to 0.2, and all three heats at saturation were 0.3 to 0.7 eV too high; no compound was checked."}, "notes": ["One atom of P took the place of one of Ge or Sc in a supercell of 72 atoms that repeats every 10.2 Å, and the atoms were relaxed in the fixed cell. Each of six unlike sites was calculated.", "An element's sites are numbered in the order in which the structure lists them."], "values": {"replaces": "Ge", "site": ["Ge", "8d", 0.2199, 0.0434, 0.0312], "heat_of_solution_from_its_element_eV": -2.33, "chemical_potential_of_the_replaced_atom_for_that_heat_from_its_element_eV": -0.87, "heat_of_solution_at_saturation_eV": 0.09, "change_of_volume_Å3_per_solute_atom": -0.9}, "structure": {"cell": {"a": 7.162, "b": 13.773, "c": 7.228}, "sites": [["Sc", "4c", 0.2128, 0.25, 0.0025], ["Sc", "8d", 0.0332, 0.1009, 0.6762], ["Sc", "8d", 0.1204, 0.6191, 0.8384], ["Ge", "4c", 0.08, 0.25, 0.3801], ["Ge", "4c", 0.3406, 0.25, 0.6412], ["Ge", "8d", 0.2199, 0.0434, 0.0312]], "relaxed_in": "r²SCAN", "starting_structure": "a calculated one from the Materials Project"}, "ground_state": {"method": "r²SCAN", "program": "dft", "energy_above_hull_meV_per_atom": 0, "magnetic_order": "none"}, "notes_on_the_results": {"notes": ["Its heat of solution on Ge3 is −2.33 eV, counted from black P (space group Cmce; measured enthalpies usually start from red P or else from white P, which lies higher), so dissolving it gives off heat. That is for the growth of the host that favours the solute most, with a chemical potential, counted from the element at 0 K, of −0.87 eV for Ge, in equilibrium with solid Sc₄Ge₃ from OQMD. The heat would be −2.13 eV on Ge1, −1.95 eV on Ge2, 1.63 eV on Sc2, 1.67 eV on Sc1 and 1.68 eV on Sc3, in the growth that favours each. So those differences needn't be site preferences. The P prefers the site of Ge3 to that of Sc2 by 4.16 eV where the host is grown poorest in Ge, and the site of Ge3 to that of Sc2 by 3.69 eV where it is poorest in Sc. At saturation the heat on Ge3 is 0.09 eV, with chemical potentials, counted from the elements at 0 K, of −2.41 eV for P and −0.87 eV for Ge, in equilibrium with solid Sc₄Ge₃ from OQMD and solid ScP from the Materials Project. That heat depends on how stable solid Sc₄Ge₃ really is, for which only a predicted structure was used. The higher the heat at saturation, the less dissolves.", "With the P on Ge3, relaxing moves the nearest atoms: 7 Sc by between 0.11 Å inwards and 0.03 Å outwards. The P ends 0.15 Å off the site, and as nearest neighbours has 7 Sc at 2.68 to 2.95 Å. By the cell's stress and the host's bulk modulus, each atom of P would shrink the crystal by 0.9 Å³, or 5% of a mean atom's volume. This state has no moments, and no run started with one on the solute.", "On Ge1 the P would change the volume by −3.7 Å³, and has 8 Sc at 2.70 to 2.99 Å and 1 Ge at 2.85 Å. On Ge2 it would change the volume by −1.8 Å³, and has 8 Sc at 2.71 to 3.02 Å and 1 Ge at 2.83 Å. On Sc2 it would change the volume by +5.5 Å³, ends 1.26 Å off the site, and has 2 Ge at 2.34 to 2.44 Å and 2 Sc at 2.73 to 2.77 Å. On Sc1 it would change the volume by −1.7 Å³, ends 1.06 Å off the site, and has 1 Ge at 2.30 Å and 4 Sc at 2.64 Å.", "No site between the atoms was calculated. Each cell was relaxed again after the P had been pushed 0.3 Å off its place, so that no symmetry could hold it. That gained no more than 0.02 eV. A lower form may still have been missed. Zero-point motion and the entropy of vibrations are left out."]}, "run_times": {"this_property": ["Choice of a supercell: 2 s on 16 vCPUs (AMD EPYC).", "r²SCAN single point (36 atoms, 216 k-points): 61 s on 16 vCPUs (AMD EPYC).", "r²SCAN single point, 14 runs: from 40 s (36 atoms, 216 k-points) to 5.7 min (72 atoms, 108 k-points) on 16 vCPUs (AMD EPYC), summing to 46 min.", "r²SCAN relaxation in a fixed cell, 18 runs (72 atoms, 16 k-points): from 57 s (4 steps) to 3.5 min (12 steps) on 16 vCPUs (AMD EPYC), summing to 33 min.", "Together these used 21 vCPU-hours.", "Its runs, timed or not, include those on the perfect crystal, but not any shared ones behind its elements' energies and its competing phases."]}}